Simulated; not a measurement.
{"formula": "Y8Ni2Ru", "space_group": "C2/m", "property": "magnetic ordering temperature, exchange couplings and magnons", "method": {"name": "r²SCAN linear response, with a classical Monte Carlo", "program": "The DFT code and UppASD 6.0.2"}, "notes": ["The spins are turned slightly, with all the electrons free to relax, and the energy is mapped on E = −Σ J e·e over pairs of unit vectors, so a positive J favours parallel spins.", "The model leaves out anisotropy, which can hold a collinear order against a small gain.", "The Curie–Weiss temperature is much rougher than an ordering temperature, and can have the wrong sign where couplings compete.", "A coupling's neighbours are the number of such pairs that an atom of its first site has, on average.", "An element's sites are numbered as they come in the structure."], "caution": "Some of these results are doubtful; see the notes after them.", "structure": {"cell": {"a": 17.074, "b": 5.063, "c": 6.633, "beta": 106.21}, "sites": [["Y", "4i", 0.0909, 0, 0.4421], ["Y", "4i", 0.1703, 0, 0.9751], ["Y", "4i", 0.3002, 0, 0.6761], ["Y", "4i", 0.4624, 0, 0.2048], ["Ni", "4i", 0.3099, 0, 0.2852], ["Ru", "2a", 0, 0, 0]], "relaxed_in": "r²SCAN", "starting_structure": "a calculated one from the Alexandria database"}, "values": {"curie_temperature_K": null, "mean_field_temperature_K": null, "curie_weiss_temperature_K": 28, "model_keeps_the_order": false, "magnon_bandwidth_meV": null, "mean_spins_with_what_they_induce_μB": {"Y1": 0.25}, "chief_couplings": [{"pair": "Y1–Y1", "distance_Å": 3.4, "neighbours": 1, "J_meV": 9.7}, {"pair": "Y1–Y1", "distance_Å": 5.06, "neighbours": 2, "J_meV": -0.8}, {"pair": "Y1–Y1", "distance_Å": 6.1, "neighbours": 2, "J_meV": -0.18}, {"pair": "Y1–Y1", "distance_Å": 7.71, "neighbours": 2, "J_meV": -0.25}, {"pair": "Y1–Y1", "distance_Å": 8.34, "neighbours": 4, "J_meV": -0.24}, {"pair": "Y1–Y1", "distance_Å": 10.14, "neighbours": 2, "J_meV": -0.34}, {"pair": "Y1–Y1", "distance_Å": 12.14, "neighbours": 2, "J_meV": -0.39}]}, "ground_state": {"method": "r²SCAN", "program": "dft", "energy_above_hull_meV_per_atom": 59, "magnetic_order": "ferromagnetic"}, "notes_on_the_results": {"notes": ["No d or f shell in it has a moment of over 0.25 μB, so the model takes the atoms with the largest moments for its spins. Such moments needn't act as rigid spins, so its temperatures may be far off.", "In this calculation it is a metal. The moment on Y4 (0.12 μB) counts as induced, and not as a spin. Induced moments are by Hirshfeld's partitioning.", "All of one atom's couplings add up to: Y1 +7.18 meV. The model fades them out between 12 and 24 Å, and each sum is of the faded ones, though the chief couplings are given whole. Couplings that aren't listed change these sums markedly.", "Cooled in UppASD, the model ends in another collinear order, 4.4 meV per spin below this order. That gain is 54.8% of the cooled state's energy. In that state the Y1–Y1 pairs at 5.06 Å that are parallel in this order have a mean cosine of −1.00, and the Y1–Y1 pairs at 8.34 Å that are parallel in this order have a mean cosine of −1.00.", "In a classical Monte Carlo (UppASD) the cooled state orders at 32 K, against 61 K in mean field. Since that state isn't the collinear order that was calculated, neither of its temperatures is given as a value. Couplings from small turns may not hold so far from the calculated order, so they suggest only that turning some spins would lower it. Moments this small change their size as they turn, which the model leaves out, so the temperatures may be wrong by a factor of two or more.", "The response is on a k-mesh of 405 points, with a smearing of 0.1 eV.", "A metal's distant couplings converge slowly. In our test on 142 metals of up to 16 atoms, by the force theorem, a k-mesh 1.5 times as fine, with the couplings faded out by 36 Å, changed the mean-field temperature by a median 1%. It changed those stiffnesses and magnon speeds that we would give as values by a median 3%, and one in ten by over 14%, and it reversed the order's stability against small turns in 9 of the metals.", "The remaining notes are on the crystal's structure and ground state.", "DFT often gives a metal weak moments that the real one lacks, so this one's may not be real."]}, "run_times": {"this_property": ["r²SCAN single point (11 atoms, 64 k-points, spin-polarised, light settings): 21 s on 4 vCPUs (AMD EPYC).", "r²SCAN single point with exchange couplings (11 atoms, 405 k-points, spin-polarised): 29 min on 16 vCPUs (Intel Xeon).", "UppASD, classical Heisenberg Monte Carlo temperature scan with the model's ground state (2 spins and 416 couplings per cell, supercells of some thousands of spins): 4.8 min on 2 vCPUs (AMD EPYC).", "Together these used 7.8 vCPU-hours."]}}